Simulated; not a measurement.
{"formula": "SrNbO3", "space_group": "R-3c", "property": "electric field gradients and quadrupole couplings", "method": {"name": "r²SCAN", "program": "dft", "known_error": "In our tests on 74 crystals, 83 quadrupole couplings of various elements lay typically 10% from the measured ones, and within 25% four times in five, though small ones can be far off."}, "notes": ["The gradients are for atoms at rest. Vzz is the tensor's principal value of largest size. A coupling is the size of eQVzz/h, for the isotope's tabulated quadrupole moment Q (Stone, IAEA, INDC(NDS)-0833, 2021)."], "caution": "Some of these results are doubtful; see the notes after them.", "values": {"sites": {"Sr": {"Vzz_1e21_V_per_m2": 1.35, "asymmetry": 0.0, "isotope": "87Sr", "quadrupole_coupling_size_MHz": 9.92, "highest_NQR_line_MHz": 1.65}, "Nb": {"Vzz_1e21_V_per_m2": 0.35, "asymmetry": 0.0, "Vzz_axis": "along c", "isotope": "93Nb", "quadrupole_coupling_size_MHz": 2.74, "highest_NQR_line_MHz": 0.456}, "O": {"Vzz_1e21_V_per_m2": 0.37, "asymmetry": 0.15, "isotope": "17O", "quadrupole_coupling_size_MHz": 0.231, "highest_NQR_line_MHz": 0.069}}}, "structure": {"cell": {"a": 5.71, "c": 13.917}, "sites": [["Sr", "6a", 0, 0, 0.25], ["Nb", "6b", 0, 0, 0], ["O", "18e", 0.4659, 0, 0.25]], "relaxed_in": "r²SCAN", "starting_structure": "a calculated one from the Open Quantum Materials Database"}, "ground_state": {"method": "r²SCAN", "program": "dft", "energy_above_hull_meV_per_atom": 2, "magnetic_order": "none"}, "notes_on_the_results": {"notes": ["By Löwdin's projections, Nb's d orbitals hold 3.40 electrons, and dxy + dx²−y² − (dxz + dyz)/2 − dz² is −0.02, with z along the axis of Vzz. These counts move charge from anions to cations, so they compare only between sites with like neighbours, and to about 0.03 electron. A positive imbalance makes Vzz more positive, but uneven p orbitals, which aren't counted, often outweigh it.", "At Sr and O, a coarser mesh of k-points may change the gradient by up to a quarter, or by 0.04 × 10²¹ V/m² where it is small."]}, "run_times": {"this_property": ["r²SCAN single point with electric field gradients, 2 runs (10 atoms): 6 s (11×11×11 k-mesh) and 12 s (15×15×15 k-mesh) on 16 vCPUs (AMD EPYC).", "r²SCAN single point (10 atoms, 9×9×9 k-mesh): 14 s on 4 vCPUs (AMD EPYC).", "Together these used 5.7 vCPU-minutes."]}}